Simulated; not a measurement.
{"formula": "Tl3SbS3", "space_group": "R3m", "property": "doping limits", "method": {"name": "r²SCAN+rVV10 supercells of the charged native defects, at one k-point, corrected for their size, and set against HSE06's band edges", "program": "VASP 6.6.1, with our DFT code for the band edges and the permittivity, and pydefect 0.10.1 for the correction", "known_error": "Where two crystals' limits differed by 0.75 eV or more, the one with the lower value had reached the higher measured carrier density in 26 of 26 p-type pairs, mostly against three oxides, and 36 of 47 n-type ones, and in wide gaps the limits can be too hopeful by 0.7 eV or more."}, "notes": ["A limit is the Fermi level at which the first of these native defects costs nothing, and says nothing of whether a dopant dissolves or is shallow.", "The remaining notes are on the crystal's structure and ground state.", "The gap in r²SCAN+rVV10 is typically 20 to 30% too narrow, by our tests.", "With spin–orbit coupling a gap in r²SCAN+rVV10 is usually too narrow, so it needn't be nearer the real one than the gap without."], "values": {"host_band_gap_eV": 1.93, "p_type_limit_above_valence_band_eV": null, "n_type_limit_below_conduction_band_eV": 0.29, "growth_for_these_limits": "the best for each doping"}, "structure": {"cell": {"a": 9.525, "c": 7.39}, "sites": [["Tl", "9b", 0.128, 0.872, 0], ["Sb", "3a", 0, 0, 0.5694], ["S", "9b", 0.13, 0.87, 0.411]], "relaxed_in": "r²SCAN+rVV10", "starting_structure": "a calculated one from the Materials Project"}, "ground_state": {"method": "r²SCAN+rVV10", "program": "our DFT code", "energy_above_hull_meV_per_atom": 0, "magnetic_order": "none"}, "notes_on_the_results": {"notes": ["The limits are from vacancies of Tl, Sb and S; interstitial Tl, Sb and S; the antisites Tl on Sb, Tl on S, Sb on Tl, Sb on S, S on Tl and S on Sb. Net charges are in brackets, with any spin. The elements' usual charges are no guide here, so each is taken with its electrons paired at growing charges of both signs, up to one that is too great for it, and beyond 4 only as far as its ions' full charges lead. Unpaired electrons are tried where one of those states has a level for them. A listed state needn't be the defect's stable one anywhere in the gap, and at a high charge may include carriers that the host traps beside it. A defect that rebuilds its bonds in a way that wasn't calculated may cost less, which would make a limit too hopeful. The supercell has 56 atoms, and its images lie 12.1 Å apart. There, at one mean-value k-point, away from Γ, VASP relaxed 168 defect structures with PBEsol, and then, with r²SCAN+rVV10, each defect's best at each charge that it held. A relaxation stops, often at its first step in the second functional, once it is predicted to gain under 4 meV more in the first or 8 meV in the second, and that gain is counted. One that runs out of steps may have up to 50 meV left. The size correction (after Kumagai and Oba) uses a static permittivity of 18 to 24 by axis.", "Aligned by the mean electrostatic potential, HSE06's valence-band top lies 0.17 eV below r²SCAN+rVV10's, and its conduction-band bottom 0.18 eV above r²SCAN+rVV10's, whose gap is 1.58 eV with the supercell's settings. These values leave out spin–orbit coupling, which narrows the ground state's gap by 0.32 eV. The chemical potentials are bounded by the crystal's competing phases, calculated in our DFT code with r²SCAN+rVV10 at 0 K. Any lower form of its own formula is ignored.", "p-type limit: not settled, since the whole cell rearranged around interstitial Sb (5+), one form of Sb on S (5+) and S on Tl (3+), which might pin first. The structures that did settle put it at 0.10 eV or more, counted from the valence-band top into the gap. With the Fermi level at that value, S on Sb (+) and Sb on Tl (2+) cost nothing. This is with chemical potentials, counted from the elements at 0 K, of −0.56 eV for Tl, −0.90 eV for Sb and −0.14 eV for S, in equilibrium with solid Tl₂S from the Materials Project.", "In that growth, with the Fermi level at the valence-band top, the formation energies, in the order in which the donors would pin it, are −0.10 eV for S on Sb (+), −0.21 eV for Sb on Tl (2+), −0.25 eV for Tl on S (3+), −0.05 eV for the S vacancy (2+), 0.09 eV for interstitial Sb (3+), 0.31 eV for interstitial S (2+), 0.51 eV for interstitial S (3+, spin 1/2), 0.61 eV for interstitial Tl (3+), 0.86 eV for interstitial S (4+), 0.51 eV for interstitial Tl (2+, spin 1/2), 0.60 eV for Tl on S (2+, spin 1/2), 0.32 eV for interstitial Tl (+), 0.65 eV for interstitial Sb (2+, spin 1/2), 1.94 eV for Sb on S (5+), 0.47 eV for S on Tl (+), 2.09 eV for Sb on S (4+, spin 1/2), 1.60 eV for Sb on S (3+), 0.68 eV for the S vacancy (+, spin 1/2), 0.79 eV for interstitial S (+, spin 1/2), 0.84 eV for Sb on Tl (+, spin 1/2), 1.80 eV for Sb on S (2+, spin 1/2), 1.22 eV for interstitial Sb (+), 1.43 eV for Tl on S (+), 1.79 eV for the Sb vacancy (+) and 2.28 eV for Sb on S (+). Where a defect costs more at a greater charge, by these energies it never takes that charge with the Fermi level in the gap. For the Sb vacancy (3+) there is only a rough estimate from PBEsol, by which it would pin the Fermi level later. S on Sb (+) has 3 S at 2.06 Å, where Sb had 3 S at 2.44 Å, and lies 0.4 Å off the site.", "n-type limit: 0.29 eV, counted from the conduction-band bottom into the gap. With the Fermi level there, Tl on Sb (2−) costs nothing. By HSE06's edges that is too near the edge to tell whether n-type doping is hindered. This is in the growth that favours n-type doping most, with chemical potentials, counted from the elements at 0 K, of −0.32 eV for Tl, 0.00 eV for Sb and −0.68 eV for S, in equilibrium with elemental Sb and solid TlSbS₂.", "In that growth, with the Fermi level at the conduction-band bottom, the formation energies, in the order in which the acceptors would pin it, are −0.57 eV for Tl on Sb (2−), −0.22 eV for the Tl vacancy (−), −0.34 eV for interstitial S (2−), −0.34 eV for S on Tl (3−), −0.13 eV for the Sb vacancy (3−), 0.36 eV for the Sb vacancy (4−, spin 1/2), 0.48 eV for interstitial Sb (3−), 0.64 eV for S on Sb (3−), 0.52 eV for Sb on Tl (2−), 1.56 eV for S on Sb (5−), 0.35 eV for Sb on S (−), 0.72 eV for S on Tl (2−, spin 1/2), 0.74 eV for the Sb vacancy (2−, spin 1/2), 0.84 eV for interstitial Sb (2−, spin 1/2), 0.58 eV for Tl on Sb (−, spin 1/2), 1.21 eV for the S vacancy (2−), 0.64 eV for interstitial Sb (−), 2.03 eV for interstitial Tl (3−), 2.16 eV for Tl on S (3−), 0.73 eV for S on Tl (−), 1.60 eV for S on Sb (2−, spin 1/2), 0.90 eV for Sb on Tl (−, spin 1/2), 1.83 eV for Tl on S (2−, spin 1/2), 1.90 eV for interstitial Tl (2−, spin 1/2), 1.23 eV for the Sb vacancy (−), 1.27 eV for interstitial S (−, spin 1/2), 1.67 eV for S on Sb (−), 1.71 eV for Tl on S (−) and 1.76 eV for interstitial Tl (−). Where a defect costs more at a greater charge, by these energies it never takes that charge with the Fermi level in the gap. For a lower form of interstitial Tl (3−), Sb on Tl (4−) and S on Sb (7−) there is only a rough estimate from PBEsol, by which each would pin the Fermi level later. Tl on Sb (2−) has 6 S at 2.89 to 3.50 Å, where Sb had 6 S at 2.44 to 3.59 Å, and lies 0.4 Å off the site.", "The Tl vacancy (+), the S vacancy (4+), the S vacancy (3+), Tl on Sb (2+), Tl on Sb (+), Tl on S (5+), Tl on S (4+), Sb on Tl (4+), Sb on Tl (3+), Sb on S (7+), Sb on S (6+), S on Sb (3+) and S on Sb (2+) are left out, since each doesn't hold that charge here, and takes electrons from the valence band or from distant atoms. The Tl vacancy (3−), the Tl vacancy (2−), the Sb vacancy (5−), the S vacancy (4−), the S vacancy (−), the S vacancy (3−), interstitial S (4−), Tl on Sb (4−), Tl on Sb (3−), Sb on S (3−), Sb on S (2−), S on Tl (5−), S on Tl (4−) and S on Sb (4−) are left out, since each doesn't hold that charge here, and gives electrons to the conduction band or to distant atoms. Whether a defect holds a charge was tested only in PBEsol or r²SCAN, so a state that is left out might be held with the Fermi level between r²SCAN's band edge and HSE06's. A hole or an electron in a wide orbital that is made of a band's own states is taken to move with that band's edge from r²SCAN to HSE06. The formation energies above include that change, which is 0.34 eV for interstitial Tl (3+), 0.17 eV for interstitial Tl (2+, spin 1/2), 0.34 eV for interstitial S (4+), 0.17 eV for interstitial S (+, spin 1/2), 0.17 eV for interstitial S (3+, spin 1/2), 0.18 eV for the Sb vacancy (4−, spin 1/2), 0.36 eV for the S vacancy (2−), 0.36 eV for interstitial Tl (−), 0.71 eV for interstitial Tl (3−), 0.53 eV for interstitial Tl (2−, spin 1/2), 0.17 eV for interstitial S (−, spin 1/2), 0.71 eV for Tl on S (3−), 0.36 eV for Tl on S (2−, spin 1/2) and 0.36 eV for S on Sb (5−)."]}, "run_times": {"this_property": ["Our DFT code, r²SCAN single point, 2 runs (7 atoms): 7 s (54 k-points) and 9 s (6×6×6 k-mesh) on 4 vCPUs (AMD EPYC).", "Our DFT code, r²SCAN single point with band energies, 3 runs (7 atoms, 54 k-points): from 7 s (bands at 12 k-points) to 13 s (bands at 62 k-points) on 4 vCPUs (AMD EPYC), summing to 32 s.", "Our DFT code, HSE06 single point with band energies (7 atoms, 54 k-points, bands at 2 k-points): 30 s on 16 vCPUs (AMD EPYC).", "Our DFT code, r²SCAN single point with band energies (7 atoms, 100 k-points, bands at 4 k-points): 7 s on 4 vCPUs (AMD EPYC).", "Our DFT code, r²SCAN DFPT Γ-point phonons, permittivity and Born charges with their ground state (7 atoms, 100 k-points, further k-points of its own for the field's response): 26 s on 16 vCPUs (AMD EPYC).", "pydefect, finite-size charge corrections, 223 runs: 2 to 3 s each on 4 vCPUs, summing to 8.2 min.", "Its runs, timed or not, include those on the perfect crystal, and any on an element, but not those behind its hull of competing phases."]}}